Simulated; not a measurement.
{"formula": "Mg5Ga2Sn", "space_group": "I4/mcm", "property": "plasma frequency and Fermi velocity", "method": {"name": "r²SCAN", "program": "The DFT code and BoltzTraP2 26.3.1", "known_error": "In our tests on 28 metals, its plasma frequencies missed the measured ones by 13% in the median and were mostly too high, most of all in the magnets Fe and FeSn, at 1.7 and 2.6 times the measured."}, "notes": ["BoltzTraP2 interpolated the bands from 1195 irreducible k-points. The sums over the Fermi surface are at 300 K, without spin–orbit coupling. The plasma frequency is Drude's, unscreened. All electrons are taken to have one mean free path λ, which isn't calculated. Correlations that make electrons heavier are left out."], "structure": {"cell": {"a": 7.097, "c": 13.596}, "sites": [["Mg", "4c", 0, 0, 0], ["Mg", "16l", 0.1701, 0.6701, 0.14], ["Ga", "8h", 0.3733, 0.8733, 0], ["Sn", "4a", 0, 0, 0.25]], "relaxed_in": "r²SCAN", "starting_structure": "a calculated one from the Alexandria database"}, "values": {"plasma_frequency_eV": 4.78, "rms_fermi_velocity_1e5_m_per_s": 6.94, "resistivity_times_mean_free_path_1e-16_ohm_m2": 16.6, "lowest_plasma_frequency_eV": 4.65, "highest_plasma_frequency_eV": 5.02, "resistivity_times_mean_free_path_along_best_axis_1e-16_ohm_m2": 16.3, "resistivity_times_mean_free_path_along_worst_axis_1e-16_ohm_m2": 16.7}, "ground_state": {"method": "r²SCAN", "program": "dft", "energy_above_hull_meV_per_atom": 60, "magnetic_order": "none"}, "notes_on_the_results": {"notes": ["The plasma frequency is 4.65 eV in the ab plane and 5.02 along c, with a root mean square of 4.78. On their own k-mesh, these sums have 0.39 states per eV and atom at the Fermi level.", "The resistivity times λ is 16.7 × 10⁻¹⁶ Ω m² in the ab plane and 16.3 along c, with a harmonic mean of 16.6."]}, "run_times": {"this_property": ["r²SCAN single point with band energies, 9 runs (16 atoms, 147 k-points): from 11 s (bands at 30 k-points) to 61 s (bands at 1,195 k-points) on 16 vCPUs (AMD EPYC), summing to 4.1 min.", "BoltzTraP2, band interpolation and Boltzmann transport, 5 runs (16 atoms, 7 bands): from 6 s (30 irreducible k-points) to 17 s (1,195 irreducible k-points) on 4 vCPUs (AMD EPYC), summing to 47 s.", "Together these used 68 vCPU-minutes."]}}